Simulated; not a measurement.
{"formula": "UPb", "space_group": "I4_1/amd", "property": "Bader charges", "method": {"name": "r²SCAN, with Bader's analysis of the density", "program": "our DFT code", "known_error": "In our tests on over 100 crystals, our DFT code's and VASP's mean charges of an element differed by 0.01 e in the median, and by about 0.3 e at most, in perchlorates, where our DFT code's match a calculation with all the electrons."}, "notes": ["A Bader charge is not an oxidation state: in a salt it's usually smaller, and in an alloy it also counts how the atoms share the space.", "Our own script averages the atoms' charges, and gives any maximum of the density on a bond between two like atoms of a non-metal or metalloid to those atoms.", "Electrons between the atoms, as in an electride, count as an atom's unless the density has a maximum there.", "The values leave out spin–orbit coupling.", "The remaining notes are on the crystal's structure and ground state.", "A real form can lie above another if it is made at high pressure or temperature. DFT can also misrank two forms, as r²SCAN puts rutile above anatase, and hcp Co above bcc.", "A partly filled 5f shell has several states in r²SCAN, and a calculation can end in one that is up to 0.1 eV per atom above the lowest, with another gap and another ranking of the magnetic orders. In our tests, r²SCAN's volumes for metals with moments on uranium ran from 4% too small to 7% too large.", "DFT can miss strong correlation in the 5f bands of uranium, so the real states at the Fermi level may be quite different.", "r²SCAN can give a metal moments that are too large, or that the real one lacks, and can choose the wrong order."], "caution": "The crystal's structure or ground state is in some doubt; see the notes after the results.", "values": {"mean_charges_e": {"U": 1.04, "Pb": -1.04}, "mean_basin_volumes_Å3": {"U": 26.1, "Pb": 32.6}}, "structure": {"origin_choice": 2, "cell": {"a": 4.617, "c": 11.023}, "sites": [["U", "4a", 0, 0.75, 0.125], ["Pb", "4b", 0, 0.25, 0.375]], "relaxed_in": "r²SCAN", "starting_structure": "a measured one from the Crystallography Open Database"}, "ground_state": {"method": "r²SCAN", "program": "our DFT code", "energy_above_hull_meV_per_atom": 87, "magnetic_order": "antiferromagnetic"}, "notes_on_the_results": {"notes": ["The remaining notes are on the crystal's structure and ground state.", "Its volume ends 7% larger than in the measured structure from which it began, which is beyond the usual error.", "The crystal lies 87 meV per atom above another structure of this formula, one built by analogy in space group P4/mmm.", "The ground state's moments on uranium are the spins alone, without the orbital moments that spin–orbit coupling brings. The real moments on uranium, and their order, may be quite different, and in many such metals they vanish.", "Relaxing the crystal in its magnetic order failed or led to another order, so its structure is not its own minimum."]}, "run_times": {"this_property": ["Our DFT code, r²SCAN single point with Bader charges (8 atoms, 480 k-points, spin-polarised): 2.0 min on 16 vCPUs (AMD EPYC)."]}}